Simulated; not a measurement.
{"formula": "ZnAlF6", "space_group": "R-3", "property": "Bader charges", "method": {"name": "r²SCAN, with Bader's analysis of the density", "program": "our DFT code", "known_error": "In our tests on over 100 crystals, our DFT code's and VASP's mean charges of an element differed by 0.01 e in the median, and by about 0.3 e at most, in perchlorates, where our DFT code's match a calculation with all the electrons."}, "notes": ["A Bader charge is not an oxidation state: in a salt it's usually smaller, and in an alloy it also counts how the atoms share the space.", "Our own script averages the atoms' charges, and gives any maximum of the density on a bond between two like atoms of a non-metal or metalloid to those atoms.", "Electrons between the atoms, as in an electride, count as an atom's unless the density has a maximum there.", "The remaining notes are on the crystal's structure and ground state.", "Without a U, r²SCAN can turn an insulating oxide or halide with moments into a metal.", "r²SCAN can give a metal moments that are too large, or that the real one lacks, and can choose the wrong order."], "caution": "The crystal's structure or ground state is in some doubt; see the notes after the results.", "structure": {"cell": {"a": 4.836, "c": 13.038}, "sites": [["Zn", "3a", 0, 0, 0], ["Al", "3b", 0, 0, 0.5], ["F", "18f", 0.015, 0.3772, 0.2463]], "relaxed_in": "r²SCAN", "starting_structure": "a calculated one from the Alexandria database"}, "values": {"mean_charges_e": {"Zn": 1.73, "Al": 2.64, "F": -0.73}, "mean_basin_volumes_Å3": {"Zn": 7.5, "Al": 3.0, "F": 12.9}}, "ground_state": {"method": "r²SCAN", "program": "our DFT code", "energy_above_hull_meV_per_atom": 101, "magnetic_order": "ferromagnetic"}, "notes_on_the_results": {"notes": ["The remaining notes are on the crystal's structure and ground state.", "The Zn ions lie on a symmetry axis and, by a rough count from the net moment, may have their d level partly filled. Uniform strains that split it led to no clearly lower state, but no run started from a Jahn–Teller distortion that alternates from ion to ion. So r²SCAN could have missed a gap that needs such a distortion, or an order of the orbitals or charges."]}, "run_times": {"this_property": ["Our DFT code, r²SCAN single point with Bader charges (8 atoms, 1,200 k-points, spin-polarised): 15 s on 16 vCPUs (AMD EPYC)."]}}